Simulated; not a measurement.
{"material": "amorphous Sn₄₃In₃₁Ga₁₄Zn₁₂ oxide", "family": "amorphous oxide semiconductors", "design": {"base": "Sn", "second": "In", "second_percent": 31, "third": "Ga", "third_percent": 14, "fourth": "Zn", "fourth_percent": 12}, "nominal_atomic_percent": {"Ga": 5.27, "In": 11.68, "O": 62.34, "Sn": 16.2, "Zn": 4.52}, "method": "One cell of this glass, which learned potentials quenched from the melt and DFT then relaxed. One cell's values scatter about the glass's. Springs kept the hot anions from pairing. So fast a quench leaves more disorder than a real glass has, and the composition may really crystallise or unmix. VASP then calculated the cells in r²SCAN+rVV10 at one k-point, without spin. A cell counts as relaxed if no force is over 0.15 eV/Å. A learned potential proposes how the ions follow a strain or a field, and directions in which it slides are pinned. That can leave one cell's modulus a fifth too high. The moduli are Voigt's averages, an upper bound. Neighbours are counted within 1.32 times the cation's usual distance to its three nearest anions, and their means are over the cations. The mean bond length averages each kind of bond's median. The formation energy is from the elements' crystals and molecules, whose runs had their own cutoff and k-meshes, with no correction. The electrons' responses are plain r²SCAN's. ε∞ is from our DFT code, by perturbation theory on a 3×3×3 mesh, with the cells as VASP had relaxed them. The ions' part of κ is VASP's, with Born charges from a finite field at one k-point. The spectrum is VASP's, of independent electrons on a 3×3×3 mesh, with the empty bands raised by HSE06's shift. Tauc's line is fitted where α is 30,000 to 200,000 per cm, and no gap is given where it ends well below the cells' lowest transitions. The index is at 633 nm, from our DFT code's ε∞, with that spectrum's dispersion.", "check_against_measurements": {"summary": "Against measurements on dense films and bulk glasses of oxides and oxynitrides, this method's mean error, and its root-mean-square error in a change, were: density 1% low and 5% (45 cases); Young's modulus 18% low and 21% (29 cases); index 1% high and 3% (34 cases); dielectric constant κ 3% low and 37% (76 cases); Tauc gap 13% low and 23% (31 cases, and 1 with no value). Over amorphous materials of all sorts, they were 1% high and 2% for 50 bond lengths, and 1% high and 13% for 53 coordination numbers. No formation energy or thermal conductivity was compared. Those cases had ε∞ from VASP's finite field at one k-point, so the index and κ with our DFT code's ε∞ haven't been compared with measurements.", "properties": {"density": {"bar": "met", "least_change_taken_as_resolved": "12%"}, "Young's modulus": {"bar": "missed, with an error in a change of 21% (23% among films), against a bar of 11% and 64% for predicting no change", "least_change_taken_as_resolved": "26%"}, "refractive index": {"bar": "missed, with an error in a change of 4.1% among films, against a bar of 3.5% and 19% for predicting no change", "least_change_taken_as_resolved": "7%"}, "dielectric constant κ": {"bar": "missed, with an error in a change of 37% (45% among films), against a bar of 15% and 90% for predicting no change", "least_change_taken_as_resolved": "57%"}, "mean bond length": {"bar": "missed, with an error in a change of 2.7% among films, against a bar of 2% and 22% for predicting no change", "least_change_taken_as_resolved": "4%"}, "mean coordination number": {"bar": "missed, with an error in a change of 13% (15% among films), against a bar of 10% and 69% for predicting no change", "least_change_taken_as_resolved": "17%"}}}, "atoms_in_the_cell": {"Ga": 5, "In": 13, "O": 63, "Sn": 16, "Zn": 4}, "density_g_per_cm3": 6.471, "mean_coordination": 5.526, "mean_bond_length_angstrom": 2.08, "formation_energy_ev_per_atom": -1.792, "static_dielectric_constant": 15.292, "refractive_index": 2.114, "electronic_dielectric_constant": 4.253, "hse06_gap_between_levels_at_gamma_ev": 2.477, "failures": ["It gave no elastic constants. They came out unstable, which this method's noise can cause."], "structure_from_the_learned_potential": {"cubic_cell_side_angstrom": 10.909, "positions_angstrom": {"Ga": [[7.11, 2.598, 0.485], [8.873, 5.71, 1.058], [3.282, 1.654, 4.142], [8.843, 2.21, 3.895], [4.674, 10.323, 10.874]], "In": [[2.85, 9.495, 5.629], [4.974, 4.179, 10.17], [6.583, 7.946, 1.894], [0.441, 0.328, 3.461], [3.784, 6.867, 7.754], [7.529, 4.804, 6.619], [8.221, 2.058, 8.594], [2.061, 3.988, 9.506], [8.107, 10.326, 10.754], [9.296, 5.626, 4.103], [0.061, 2.853, 6.726], [5.945, 0.654, 2.556], [0.874, 6.367, 6.412]], "O": [[2.652, 7.219, 9.52], [8.379, 9.417, 1.639], [0.95, 2.862, 0.104], [2.177, 0.235, 10.138], [6.701, 3.08, 9.616], [2.525, 3.04, 5.17], [5.421, 8.092, 8.119], [9.804, 1.262, 7.347], [2.076, 8.0, 6.951], [0.363, 8.936, 9.9], [6.63, 0.759, 0.535], [1.138, 0.381, 1.47], [2.065, 10.668, 7.25], [3.094, 4.891, 0.209], [5.232, 7.128, 5.302], [10.189, 5.782, 10.573], [7.683, 5.52, 2.599], [2.687, 7.959, 4.02], [2.325, 0.105, 4.302], [7.517, 9.18, 6.283], [1.723, 2.592, 7.95], [1.538, 7.295, 0.95], [4.194, 1.811, 6.927], [9.823, 10.179, 4.477], [10.809, 7.235, 4.622], [4.847, 4.516, 4.151], [10.355, 7.011, 8.013], [2.323, 2.451, 2.675], [9.117, 3.818, 7.72], [9.09, 1.334, 10.441], [8.646, 3.827, 0.512], [2.09, 5.476, 3.257], [4.658, 10.829, 9.11], [7.679, 6.294, 8.372], [10.456, 4.021, 2.589], [4.132, 0.606, 1.335], [10.763, 2.138, 4.661], [3.972, 4.722, 8.288], [8.125, 3.87, 4.618], [9.712, 1.304, 2.437], [7.775, 1.046, 4.911], [0.418, 9.121, 2.467], [9.971, 9.439, 7.093], [4.691, 6.799, 2.189], [5.18, 6.309, 10.271], [6.084, 9.078, 0.085], [7.678, 7.923, 3.783], [0.983, 5.299, 8.422], [7.361, 2.346, 2.583], [5.723, 9.575, 3.088], [4.884, 9.992, 5.907], [7.657, 6.922, 0.378], [9.926, 6.804, 2.328], [0.154, 4.631, 5.446], [5.975, 3.574, 6.509], [7.156, 0.614, 7.47], [3.447, 8.975, 0.561], [3.1, 5.635, 5.988], [5.083, 1.678, 4.15], [3.545, 2.467, 10.011], [5.699, 3.65, 1.197], [8.011, 8.953, 9.095], [8.529, 6.428, 5.916]], "Sn": [[3.958, 3.787, 6.472], [1.522, 9.582, 0.508], [8.693, 7.896, 7.37], [10.125, 2.571, 0.973], [6.146, 8.8, 4.881], [1.127, 3.735, 3.799], [8.811, 10.843, 6.22], [2.534, 1.685, 0.742], [3.068, 1.027, 8.432], [6.619, 7.537, 9.661], [3.891, 6.291, 4.075], [3.544, 6.846, 0.453], [6.417, 4.065, 3.066], [1.075, 7.223, 2.951], [9.406, 8.726, 3.161], [0.679, 6.924, 9.727]], "Zn": [[5.767, 10.037, 7.735], [9.41, 5.268, 8.912], [6.029, 1.569, 5.996], [0.738, 9.578, 8.018]]}}, "structure_relaxed_by_dft": {"cubic_cell_side_angstrom": 10.873, "positions_angstrom": {"Ga": [[7.064, 2.575, 0.487], [8.859, 5.658, 1.05], [3.28, 1.667, 4.131], [8.813, 2.199, 3.873], [4.7, 10.311, 10.851]], "In": [[2.833, 9.479, 5.61], [4.958, 4.168, 10.129], [6.577, 7.865, 1.899], [0.44, 0.327, 3.449], [3.762, 6.856, 7.71], [7.5, 4.794, 6.616], [8.212, 2.048, 8.568], [2.042, 3.985, 9.476], [8.109, 10.265, 10.727], [9.23, 5.612, 4.088], [0.073, 2.854, 6.691], [5.959, 0.62, 2.566], [0.842, 6.364, 6.381]], "O": [[2.659, 7.223, 9.484], [8.342, 9.402, 1.675], [0.953, 2.863, 0.101], [2.167, 0.244, 10.1], [6.679, 3.061, 9.572], [2.479, 3.035, 5.167], [5.409, 8.053, 8.086], [9.785, 1.263, 7.314], [2.046, 7.992, 6.93], [0.343, 8.917, 9.888], [6.603, 0.72, 0.515], [1.139, 0.41, 1.466], [2.055, 10.645, 7.217], [3.075, 4.888, 0.207], [5.214, 7.075, 5.304], [10.207, 5.719, 10.55], [7.608, 5.491, 2.579], [2.673, 7.948, 4.003], [2.324, 0.112, 4.278], [7.491, 9.145, 6.261], [1.712, 2.588, 7.929], [1.534, 7.265, 0.941], [4.168, 1.807, 6.879], [9.796, 10.154, 4.473], [10.755, 7.272, 4.598], [4.781, 4.481, 4.155], [10.317, 6.995, 8.013], [2.344, 2.487, 2.658], [9.097, 3.804, 7.688], [9.083, 1.304, 10.4], [8.611, 3.8, 0.489], [2.061, 5.465, 3.244], [4.647, 10.794, 9.075], [7.653, 6.256, 8.356], [10.395, 3.996, 2.559], [4.134, 0.623, 1.353], [10.721, 2.135, 4.636], [3.972, 4.719, 8.248], [8.076, 3.85, 4.605], [9.676, 1.281, 2.415], [7.736, 1.018, 4.873], [0.417, 9.105, 2.434], [9.943, 9.406, 7.071], [4.671, 6.763, 2.201], [5.182, 6.282, 10.273], [6.07, 9.018, 0.1], [7.661, 7.865, 3.793], [1.007, 5.303, 8.36], [7.338, 2.325, 2.55], [5.699, 9.514, 3.078], [4.867, 9.962, 5.884], [7.684, 6.91, 0.361], [9.891, 6.765, 2.319], [0.117, 4.64, 5.397], [5.954, 3.563, 6.478], [7.141, 0.61, 7.45], [3.443, 8.963, 0.583], [3.053, 5.627, 5.96], [5.09, 1.709, 4.121], [3.545, 2.468, 9.975], [5.645, 3.627, 1.2], [7.978, 8.931, 9.057], [8.523, 6.406, 5.91]], "Sn": [[3.943, 3.786, 6.432], [1.527, 9.571, 0.505], [8.664, 7.872, 7.355], [10.092, 2.544, 0.953], [6.12, 8.752, 4.873], [1.105, 3.731, 3.771], [8.786, 10.807, 6.203], [2.545, 1.701, 0.745], [3.058, 1.03, 8.397], [6.602, 7.504, 9.631], [3.855, 6.27, 4.068], [3.539, 6.84, 0.459], [6.357, 4.018, 3.074], [1.065, 7.21, 2.93], [9.382, 8.69, 3.179], [0.689, 6.907, 9.703]], "Zn": [[5.766, 9.998, 7.714], [9.394, 5.241, 8.892], [6.011, 1.555, 5.982], [0.747, 9.53, 7.993]]}}, "run_times": ["r²SCAN response to a field in our DFT code, 4 runs (98 to 101 atoms): 27 to 33 s each on one H100."]}